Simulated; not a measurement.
{"formula": "La3Fe7Al2", "space_group": "R-3m", "property": "Bader charges", "method": {"name": "r²SCAN, with Bader's analysis of the density", "program": "our DFT code", "known_error": "In our tests on over 100 crystals, our DFT code's and VASP's mean charges of an element differed by 0.01 e in the median, and by about 0.3 e at most, in perchlorates, where our DFT code's match a calculation with all the electrons."}, "notes": ["Sites are numbered by element in the order of the structure's list, and are given only where an element's atoms differ by 0.05 e or more.", "A Bader charge is not an oxidation state: in a salt it's usually smaller, and in an alloy it also counts how the atoms share the space.", "Our own script averages the atoms' charges, and gives any maximum of the density on a bond between two like atoms of a non-metal or metalloid to those atoms.", "Electrons between the atoms, as in an electride, count as an atom's unless the density has a maximum there.", "The remaining notes are on the crystal's structure and ground state.", "r²SCAN puts the magnetic metals Cr, Fe and Co too low in energy beside many of their compounds, so one that has been made can seem unstable, most of all where that element is among its competing phases.", "r²SCAN can give a metal moments that are too large, or that the real one lacks, and can choose the wrong order."], "caution": "The crystal's structure or ground state is in some doubt; see the notes after the results.", "values": {"mean_charges_e": {"La": 1.1, "Fe": -0.63, "Al": 0.57}, "charges_of_unlike_sites_e": {"La1": 1.21, "La2": 1.04, "Fe1": -0.42, "Fe2": -0.67}, "mean_basin_volumes_Å3": {"La": 21.5, "Fe": 17.3, "Al": 12.6}}, "structure": {"cell": {"a": 5.359, "c": 25.425}, "sites": [["La", "3a", 0, 0, 0], ["La", "6c", 0, 0, 0.1406], ["Fe", "3b", 0, 0, 0.5], ["Fe", "18h", 0.156, 0.844, 0.4145], ["Al", "6c", 0, 0, 0.3295]], "relaxed_in": "r²SCAN", "starting_structure": "a guess, made by putting other elements into a structure that a learned potential had relaxed, and scaling its cell"}, "ground_state": {"method": "r²SCAN", "program": "our DFT code", "energy_above_hull_meV_per_atom": 175, "magnetic_order": "antiferromagnetic"}, "notes_on_the_results": {"notes": ["The remaining notes are on the crystal's structure and ground state.", "The crystal's relaxation moved far from the starting structure."]}, "run_times": {"this_property": ["Our DFT code, r²SCAN single point with Bader charges (24 atoms, 256 k-points, spin-polarised): 68 s on 16 vCPUs (AMD EPYC)."]}}